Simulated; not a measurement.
{"series": "Wet etching by water, with 3 further water molecules: Si–NHSiH₃, with NH₂ or CH₃ on the centre", "what_changes": "the number of CH₃ groups on the centre", "about": "These values are gathered from the members' own records, and the series may have further members that aren't given here. A pair of members is compared in the methods that have both. The methods disagree on it if two put it in opposite orders, each by more than any stated margin, and it's otherwise too close to tell if one is within that margin. Signs are counted likewise. A percentage is null where the mean size is within the margin. Agreement between methods doesn't show that they're right.", "quantities": [{"quantity": "the free-energy barrier at 25 °C, in kJ/mol, as the largest rise from the separate reactants, their complex or an intermediate", "methods_and_checks": ["Each cluster is a free molecule, whose name gives the bond that breaks after a dash, or as atoms 1 and 2 of its SMILES, and one step's rate isn't a film's etch rate. The functionals' values are def2-TZVPD single points by PySCF 2.15.1, in SMD water unless another continuum is named, on B3LYP-D4's structures, which a learned potential proposed, and with B3LYP-D4's vibrations. Any CCSD(T) is Psi4 1.11's DLPNO, with MP2's correction to the basis limit and ωB97M-V's solvation. The separate reactants are the cluster alone, and the etchant with its waters, each at 1 mol/L but for water, which is pure. Every method's barrier is along the path whose top is the lowest found by ωB97M-V, though it may start from a minimum beside that path, and every method's highest free energy is on that same path, which needn't be the lowest by the other methods. These calculations missed their check against measurements. ωB97M-V's barriers are 13 kJ/mol (17%) off on average for molecules in water, and order 49 of 53 clearly different pairs rightly, but its differences are about as far off as the measured ones are large. Against films' etch rates it's 27 kJ/mol (30%) off for Si, Ge and their compounds, and 44 (54%) too low for metals' oxides. It orders only 24 of 35 clear pairs of films rightly, and wrongly makes nitride faster than silica in dilute HF, and Ge slower than Si in H₂O₂."], "members": [{"member": "Si(NH₂)₃–NHSiH₃", "note": "Associative.", "ωB97M-V": 77.1, "PBE0-D3(BJ)": 71.1, "r²SCAN-D4": 64.7, "LC-ωPBE-D3(BJ)": 73.9, "CCSD(T)": 85.9, "ωB97M-V in C-PCM": 80.5}, {"member": "Si(CH₃)(NH₂)₂–NHSiH₃", "note": "Associative.", "ωB97M-V": 76.5, "PBE0-D3(BJ)": 71.5, "r²SCAN-D4": 65.7, "LC-ωPBE-D3(BJ)": 72.9, "ωB97M-V in C-PCM": 81.4}, {"member": "Si(CH₃)₂(NH₂)–NHSiH₃", "note": "Associative. Its record lists a doubt.", "ωB97M-V": 83.5, "PBE0-D3(BJ)": 79.5, "r²SCAN-D4": 73.9, "LC-ωPBE-D3(BJ)": 81.7, "ωB97M-V in C-PCM": 89.4}, {"member": "Si(CH₃)₃–NHSiH₃", "note": "Direct.", "ωB97M-V": 120.8, "PBE0-D3(BJ)": 121.7, "r²SCAN-D4": 115.9, "LC-ωPBE-D3(BJ)": 121.2, "ωB97M-V in C-PCM": 134.1}], "agreement": {"margin": 4.0, "all methods": {"on_each_member's_sign": {"agree": 4, "disagree": 0}, "on_each_pair's_order": {"agree": 5, "disagree": 0, "too_close_to_tell": 1}}, "PBE0-D3(BJ) against ωB97M-V": {"on_each_member's_sign": {"agree": 4, "disagree": 0}, "on_each_pair's_order": {"agree": 5, "disagree": 0, "too_close_to_tell": 1}, "mean_difference": -3.52, "mean_absolute_difference_as_percent_of_the_mean_size": 4.4, "mean_absolute_difference_in_changes_between_members_as_percent_of_their_mean_size": 15.6}, "r²SCAN-D4 against ωB97M-V": {"on_each_member's_sign": {"agree": 4, "disagree": 0}, "on_each_pair's_order": {"agree": 5, "disagree": 0, "too_close_to_tell": 1}, "mean_difference": -9.42, "mean_absolute_difference_as_percent_of_the_mean_size": 10.5, "mean_absolute_difference_in_changes_between_members_as_percent_of_their_mean_size": 17.0}, "LC-ωPBE-D3(BJ) against ωB97M-V": {"on_each_member's_sign": {"agree": 4, "disagree": 0}, "on_each_pair's_order": {"agree": 5, "disagree": 0, "too_close_to_tell": 1}, "mean_difference": -2.05, "mean_absolute_difference_as_percent_of_the_mean_size": 2.5, "mean_absolute_difference_in_changes_between_members_as_percent_of_their_mean_size": 9.6}, "ωB97M-V in C-PCM against ωB97M-V": {"on_each_member's_sign": {"agree": 4, "disagree": 0}, "on_each_pair's_order": {"agree": 5, "disagree": 0, "too_close_to_tell": 1}, "mean_difference": 6.88, "mean_absolute_difference_as_percent_of_the_mean_size": 7.7, "mean_absolute_difference_in_changes_between_members_as_percent_of_their_mean_size": 22.0}}}, {"quantity": "the path's highest free energy above the separate reactants at 25 °C, in kJ/mol", "methods_and_checks": ["Each cluster is a free molecule, whose name gives the bond that breaks after a dash, or as atoms 1 and 2 of its SMILES, and one step's rate isn't a film's etch rate. The functionals' values are def2-TZVPD single points by PySCF 2.15.1, in SMD water unless another continuum is named, on B3LYP-D4's structures, which a learned potential proposed, and with B3LYP-D4's vibrations. Any CCSD(T) is Psi4 1.11's DLPNO, with MP2's correction to the basis limit and ωB97M-V's solvation. The separate reactants are the cluster alone, and the etchant with its waters, each at 1 mol/L but for water, which is pure. Every method's barrier is along the path whose top is the lowest found by ωB97M-V, though it may start from a minimum beside that path, and every method's highest free energy is on that same path, which needn't be the lowest by the other methods. These calculations missed their check against measurements. ωB97M-V's barriers are 13 kJ/mol (17%) off on average for molecules in water, and order 49 of 53 clearly different pairs rightly, but its differences are about as far off as the measured ones are large. Against films' etch rates it's 27 kJ/mol (30%) off for Si, Ge and their compounds, and 44 (54%) too low for metals' oxides. It orders only 24 of 35 clear pairs of films rightly, and wrongly makes nitride faster than silica in dilute HF, and Ge slower than Si in H₂O₂."], "members": [{"member": "Si(NH₂)₃–NHSiH₃", "ωB97M-V": 77.1, "PBE0-D3(BJ)": 71.1, "r²SCAN-D4": 64.7, "LC-ωPBE-D3(BJ)": 73.9, "CCSD(T)": 85.9, "ωB97M-V in C-PCM": 80.5}, {"member": "Si(CH₃)(NH₂)₂–NHSiH₃", "ωB97M-V": 76.5, "PBE0-D3(BJ)": 71.5, "r²SCAN-D4": 65.7, "LC-ωPBE-D3(BJ)": 72.9, "ωB97M-V in C-PCM": 81.4}, {"member": "Si(CH₃)₂(NH₂)–NHSiH₃", "ωB97M-V": 83.5, "PBE0-D3(BJ)": 79.5, "r²SCAN-D4": 73.9, "LC-ωPBE-D3(BJ)": 81.7, "ωB97M-V in C-PCM": 89.4}, {"member": "Si(CH₃)₃–NHSiH₃", "ωB97M-V": 120.8, "PBE0-D3(BJ)": 121.7, "r²SCAN-D4": 115.9, "LC-ωPBE-D3(BJ)": 121.2, "ωB97M-V in C-PCM": 134.1}], "agreement": {"margin": 4.0, "all methods": {"on_each_member's_sign": {"agree": 4, "disagree": 0}, "on_each_pair's_order": {"agree": 5, "disagree": 0, "too_close_to_tell": 1}}, "PBE0-D3(BJ) against ωB97M-V": {"on_each_member's_sign": {"agree": 4, "disagree": 0}, "on_each_pair's_order": {"agree": 5, "disagree": 0, "too_close_to_tell": 1}, "mean_difference": -3.52, "mean_absolute_difference_as_percent_of_the_mean_size": 4.4, "mean_absolute_difference_in_changes_between_members_as_percent_of_their_mean_size": 15.6}, "r²SCAN-D4 against ωB97M-V": {"on_each_member's_sign": {"agree": 4, "disagree": 0}, "on_each_pair's_order": {"agree": 5, "disagree": 0, "too_close_to_tell": 1}, "mean_difference": -9.42, "mean_absolute_difference_as_percent_of_the_mean_size": 10.5, "mean_absolute_difference_in_changes_between_members_as_percent_of_their_mean_size": 17.0}, "LC-ωPBE-D3(BJ) against ωB97M-V": {"on_each_member's_sign": {"agree": 4, "disagree": 0}, "on_each_pair's_order": {"agree": 5, "disagree": 0, "too_close_to_tell": 1}, "mean_difference": -2.05, "mean_absolute_difference_as_percent_of_the_mean_size": 2.5, "mean_absolute_difference_in_changes_between_members_as_percent_of_their_mean_size": 9.6}, "ωB97M-V in C-PCM against ωB97M-V": {"on_each_member's_sign": {"agree": 4, "disagree": 0}, "on_each_pair's_order": {"agree": 5, "disagree": 0, "too_close_to_tell": 1}, "mean_difference": 6.88, "mean_absolute_difference_as_percent_of_the_mean_size": 7.7, "mean_absolute_difference_in_changes_between_members_as_percent_of_their_mean_size": 22.0}}}, {"quantity": "the free energy of the whole reaction with the neutral reagent, between separate molecules with no explicit water at 25 °C, in kJ/mol", "methods_and_checks": ["Each cluster is a free molecule, whose name gives the bond that breaks after a dash, or as atoms 1 and 2 of its SMILES, and one step's rate isn't a film's etch rate. The functionals' values are def2-TZVPD single points by PySCF 2.15.1, in SMD water unless another continuum is named, on B3LYP-D4's structures, which a learned potential proposed, and with B3LYP-D4's vibrations. Any CCSD(T) is Psi4 1.11's DLPNO, with MP2's correction to the basis limit and ωB97M-V's solvation. The separate reactants are the cluster alone, and the etchant with its waters, each at 1 mol/L but for water, which is pure.", "Against eight measured equilibria, ωB97M-V's net reactions are 28 kJ/mol (109%) too favourable for the four in which HF replaces a borate's OH, and 6 (47%) off on average for the rest."], "members": [{"member": "Si(NH₂)₃–NHSiH₃", "ωB97M-V": -40.0, "PBE0-D3(BJ)": -36.6, "r²SCAN-D4": -42.0, "LC-ωPBE-D3(BJ)": -35.9, "CCSD(T)": -38.2, "ωB97M-V in C-PCM": -43.5}, {"member": "Si(CH₃)(NH₂)₂–NHSiH₃", "ωB97M-V": -41.6, "PBE0-D3(BJ)": -37.9, "r²SCAN-D4": -43.2, "LC-ωPBE-D3(BJ)": -37.4, "CCSD(T)": -39.6, "ωB97M-V in C-PCM": -45.2}, {"member": "Si(CH₃)₂(NH₂)–NHSiH₃", "ωB97M-V": -42.0, "PBE0-D3(BJ)": -37.7, "r²SCAN-D4": -43.4, "LC-ωPBE-D3(BJ)": -37.1, "CCSD(T)": -40.1, "ωB97M-V in C-PCM": -45.1}, {"member": "Si(CH₃)₃–NHSiH₃", "ωB97M-V": -39.5, "PBE0-D3(BJ)": -35.5, "r²SCAN-D4": -41.7, "LC-ωPBE-D3(BJ)": -34.5, "CCSD(T)": -37.3, "ωB97M-V in C-PCM": -43.5}], "agreement": {"margin": 4.0, "all methods": {"on_each_member's_sign": {"agree": 4, "disagree": 0}, "on_each_pair's_order": {"agree": 0, "disagree": 0, "too_close_to_tell": 6}}, "PBE0-D3(BJ) against ωB97M-V": {"on_each_member's_sign": {"agree": 4, "disagree": 0}, "on_each_pair's_order": {"agree": 0, "disagree": 0, "too_close_to_tell": 6}, "mean_difference": 3.85, "mean_absolute_difference_as_percent_of_the_mean_size": 9.4, "mean_absolute_difference_in_changes_between_members_as_percent_of_their_mean_size": null}, "r²SCAN-D4 against ωB97M-V": {"on_each_member's_sign": {"agree": 4, "disagree": 0}, "on_each_pair's_order": {"agree": 0, "disagree": 0, "too_close_to_tell": 6}, "mean_difference": -1.8, "mean_absolute_difference_as_percent_of_the_mean_size": 4.4, "mean_absolute_difference_in_changes_between_members_as_percent_of_their_mean_size": null}, "LC-ωPBE-D3(BJ) against ωB97M-V": {"on_each_member's_sign": {"agree": 4, "disagree": 0}, "on_each_pair's_order": {"agree": 0, "disagree": 0, "too_close_to_tell": 6}, "mean_difference": 4.55, "mean_absolute_difference_as_percent_of_the_mean_size": 11.2, "mean_absolute_difference_in_changes_between_members_as_percent_of_their_mean_size": null}, "CCSD(T) against ωB97M-V": {"on_each_member's_sign": {"agree": 4, "disagree": 0}, "on_each_pair's_order": {"agree": 0, "disagree": 0, "too_close_to_tell": 6}, "mean_difference": 1.97, "mean_absolute_difference_as_percent_of_the_mean_size": 4.8, "mean_absolute_difference_in_changes_between_members_as_percent_of_their_mean_size": null}, "ωB97M-V in C-PCM against ωB97M-V": {"on_each_member's_sign": {"agree": 4, "disagree": 0}, "on_each_pair's_order": {"agree": 0, "disagree": 0, "too_close_to_tell": 6}, "mean_difference": -3.55, "mean_absolute_difference_as_percent_of_the_mean_size": 8.7, "mean_absolute_difference_in_changes_between_members_as_percent_of_their_mean_size": null}}}]}